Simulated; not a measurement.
{"formula": "Mg2NbN3", "space_group": "C2/m", "property": "infrared spectrum", "method": {"name": "r²SCAN, from the harmonic vibrations at Γ and the Born charges", "program": "dft", "known_error": "In our tests of r²SCAN on 200 measured infrared and Raman lines of 41 crystals, half of the frequencies were within 1.6% and nine in ten within 7%, soft ones worst, but no intensity was compared with a measurement."}, "notes": ["By symmetry, the optical modes are 7Ag + 8Bg, seen in Raman spectra alone; and 7Au + 11Bu, seen in infrared spectra alone.", "Only a few kinds of bond are examined in naming a mode's motion, so it may also stretch others.", "The lines are at their harmonic, transverse frequencies, and a negative one is imaginary. Stability away from Γ wasn't calculated. Intensities are areas, averaged over directions and for a mole of the formula as it's written. A relative one has the largest as 100, and is null where symmetry forbids the line. Brackets give the direction of the field that is absorbed. Only the main shares of the kinetic energy are given.", "The remaining notes are on the crystal's structure and ground state.", "The gap in r²SCAN is typically 20 to 30% too narrow, by our tests."], "caution": "Some of these results are doubtful; see the notes after them.", "values": {"infrared_active_lines": 18, "strongest_line_cm-1": null, "as_calculated_for_the_unstable_structure": {"strongest_line_cm-1": 85, "its_intensity_km_per_mol": 2050, "total_intensity_km_per_mol": 12550, "highest_polar_longitudinal_frequency_cm-1": 716, "lines": [{"frequency_cm-1": -82, "symmetry": "Bg", "relative_intensity": null, "raman_active": true, "kinetic_energy": "Nb 97%"}, {"frequency_cm-1": 85, "symmetry": "Bu (⊥ b)", "relative_intensity": 100, "raman_active": false, "kinetic_energy": "Nb 43%, N 30%, Mg 27%", "motion": "stretches Nb–N"}, {"frequency_cm-1": 107, "symmetry": "Au (∥ b)", "relative_intensity": 93, "raman_active": false, "kinetic_energy": "Nb 43%, N 30%, Mg 28%", "motion": "stretches Nb–N"}, {"frequency_cm-1": 238, "symmetry": "Bu (⊥ b)", "relative_intensity": 4, "raman_active": false, "kinetic_energy": "Mg 78%, Nb 19%"}, {"frequency_cm-1": 255, "symmetry": "Bg", "relative_intensity": null, "raman_active": true, "kinetic_energy": "Nb 61%, Mg 38%"}, {"frequency_cm-1": 260, "symmetry": "Ag", "relative_intensity": null, "raman_active": true, "kinetic_energy": "Nb 71%, Mg 28%"}, {"frequency_cm-1": 278, "symmetry": "Bu (⊥ b)", "relative_intensity": 92, "raman_active": false, "kinetic_energy": "Mg 68%, N 31%", "motion": "stretches Mg–N"}, {"frequency_cm-1": 280, "symmetry": "Au (∥ b)", "relative_intensity": 43, "raman_active": false, "kinetic_energy": "Mg 85%", "motion": "stretches Mg–N"}, {"frequency_cm-1": 295, "symmetry": "Bu (⊥ b)", "relative_intensity": 20, "raman_active": false, "kinetic_energy": "Mg 89%"}, {"frequency_cm-1": 299, "symmetry": "Bg", "relative_intensity": null, "raman_active": true, "kinetic_energy": "Mg 92%"}, {"frequency_cm-1": 333, "symmetry": "Bu (⊥ b)", "relative_intensity": 50, "raman_active": false, "kinetic_energy": "Mg 76%, N 23%", "motion": "stretches Mg–N"}, {"frequency_cm-1": 343, "symmetry": "Au (∥ b)", "relative_intensity": 52, "raman_active": false, "kinetic_energy": "Mg 74%, N 25%", "motion": "stretches Mg–N"}, {"frequency_cm-1": 366, "symmetry": "Au (∥ b)", "relative_intensity": 42, "raman_active": false, "kinetic_energy": "Mg 81%, N 16%", "motion": "stretches Mg–N"}, {"frequency_cm-1": 371, "symmetry": "Ag", "relative_intensity": null, "raman_active": true, "kinetic_energy": "Mg 70%, Nb 27%"}, {"frequency_cm-1": 372, "symmetry": "Bu (⊥ b)", "relative_intensity": 45, "raman_active": false, "kinetic_energy": "Mg 73%, N 24%", "motion": "stretches Mg–N"}, {"frequency_cm-1": 373, "symmetry": "Bg", "relative_intensity": null, "raman_active": true, "kinetic_energy": "Mg 62%, Nb 30%"}, {"frequency_cm-1": 392, "symmetry": "Bu (⊥ b)", "relative_intensity": 48, "raman_active": false, "kinetic_energy": "Mg 75%, N 24%"}, {"frequency_cm-1": 420, "symmetry": "Bg", "relative_intensity": null, "raman_active": true, "kinetic_energy": "N 94%", "motion": "stretches Mg–N"}, {"frequency_cm-1": 436, "symmetry": "Ag", "relative_intensity": null, "raman_active": true, "kinetic_energy": "N 98%", "motion": "stretches Mg–N"}, {"frequency_cm-1": 451, "symmetry": "Bu (⊥ b)", "relative_intensity": 10, "raman_active": false, "kinetic_energy": "N 75%, Mg 18%", "motion": "stretches Mg–N"}, {"frequency_cm-1": 477, "symmetry": "Bu (⊥ b)", "relative_intensity": 6, "raman_active": false, "kinetic_energy": "N 59%, Mg 28%", "motion": "stretches Nb–N and Mg–N"}, {"frequency_cm-1": 508, "symmetry": "Au (∥ b)", "relative_intensity": 1, "raman_active": false, "kinetic_energy": "N 94%"}, {"frequency_cm-1": 518, "symmetry": "Bg", "relative_intensity": null, "raman_active": true, "kinetic_energy": "N 99%", "motion": "stretches Nb–N and Mg–N"}, {"frequency_cm-1": 524, "symmetry": "Ag", "relative_intensity": null, "raman_active": true, "kinetic_energy": "N 99%"}, {"frequency_cm-1": 527, "symmetry": "Bg", "relative_intensity": null, "raman_active": true, "kinetic_energy": "N 99%", "motion": "stretches Nb–N and Mg–N"}, {"frequency_cm-1": 544, "symmetry": "Ag", "relative_intensity": null, "raman_active": true, "kinetic_energy": "N 99%", "motion": "stretches Mg–N"}, {"frequency_cm-1": 544, "symmetry": "Bu (⊥ b)", "relative_intensity": 4, "raman_active": false, "kinetic_energy": "N 80%", "motion": "stretches Nb–N and Mg–N"}, {"frequency_cm-1": 552, "symmetry": "Bu (⊥ b)", "relative_intensity": 1, "raman_active": false, "kinetic_energy": "N 97%", "motion": "stretches Mg–N"}, {"frequency_cm-1": 568, "symmetry": "Bg", "relative_intensity": null, "raman_active": true, "kinetic_energy": "N 98%", "motion": "stretches Nb–N and Mg–N"}, {"frequency_cm-1": 569, "symmetry": "Ag", "relative_intensity": null, "raman_active": true, "kinetic_energy": "N 100%"}, {"frequency_cm-1": 573, "symmetry": "Au (∥ b)", "relative_intensity": 2, "raman_active": false, "kinetic_energy": "N 99%", "motion": "stretches Mg–N"}, {"frequency_cm-1": 701, "symmetry": "Ag", "relative_intensity": null, "raman_active": true, "kinetic_energy": "N 100%", "motion": "stretches Nb–N and Mg–N"}, {"frequency_cm-1": 706, "symmetry": "Au (∥ b)", "relative_intensity": 0, "raman_active": false, "kinetic_energy": "N 100%", "motion": "stretches Nb–N and Mg–N"}]}}, "structure": {"cell": {"a": 5.356, "b": 9.261, "c": 5.347, "beta": 109.67}, "sites": [["Mg", "2a", 0, 0, 0], ["Mg", "2d", 0, 0.5, 0.5], ["Mg", "4g", 0, 0.3368, 0], ["Nb", "4h", 0, 0.1682, 0.5], ["N", "4i", 0.2322, 0, 0.7388], ["N", "8j", 0.2484, 0.1738, 0.2666]], "relaxed_in": "r²SCAN", "starting_structure": "a calculated one from the Materials Project"}, "ground_state": {"method": "r²SCAN", "program": "dft", "energy_above_hull_meV_per_atom": 17, "magnetic_order": "none"}, "notes_on_the_results": {"notes": ["The second strongest line, at 107 cm⁻¹, is 93% as strong as the strongest, so a small error could make them change places. No line or strength counts as a value, since the structure is unstable.", "The Born charges, as means over directions and each element's atoms, are 2.17 for Mg, 6.92 for Nb and −3.75 for N. A line's dipole needn't follow from the mean Born charges, since their principal values run from 0.75 to 3.13 for Mg, from 4.17 to 8.45 for Nb and from −5.27 to −2.39 for N.", "An imaginary frequency means that in r²SCAN the crystal would distort along that vibration. Moving the atoms along the vibration at 82i cm⁻¹ would lower the space group to P-1.", "The remaining notes are on the crystal's structure and ground state.", "The crystal lies 17 meV per atom above another structure of this formula, one from the Materials Project in space group C2/c."]}, "run_times": {"this_property": ["r²SCAN DFPT Γ-point phonons, permittivity and Born charges with their ground state (12 atoms, 5×5×5 k-mesh, further k-points of its own for the field's response): 42 s on 16 vCPUs (Intel Xeon)."]}}